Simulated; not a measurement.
{"formula": "SrAgAs", "space_group": "P6_3/mmc", "property": "orbital make-up of the electronic states", "method": {"name": "r²SCAN, with Löwdin's projections of the states", "program": "our DFT code", "known_error": "In our tests on 61 crystals, our DFT code and VASP agreed within 0.05 eV on a centre and 1 point on a share nine times in ten, but another choice of orbitals often changes a share by 10 to 60% of itself, and typically moves a centre by 0.1 eV, or by 0.3 for an early metal's d and 0.7 for a metal's p."}, "notes": ["Our DFT code projects the states on free atoms' orbitals, made orthogonal by Löwdin's method, and our own script averages over energy, so counts and shares are approximate.", "A shell's centre is the mean energy of the middle 80% of its filled states, over all its element's atoms, and its marks are the means around their 10% and 90% points. Its count includes its share of the bonds, so a formally empty shell has one too.", "Energies are from the valence-band top, and states are counted down to −12 eV, or −17 for As 4s and As 4p. A shell may have gaps between its marks, so its centre is a mean and needn't be a level. Weight in a distant band can pull a mark far out, and the centre too.", "The shares of the highest filled and the lowest empty state are means over any states that are degenerate with them. Those within 0.3 eV can differ, since a flatter band nearby can outweigh that state.", "The empty d shell of Sr is projected on for the shares, and not for the counts.", "The d shell of Sr is wide enough to take in part of the neighbours' states, so its weight in the filled states can be too high."], "caution": "Some of these results are doubtful; see the notes after them.", "values": {"filled_shells": {"Ag 4d": {"electrons_per_atom": 9.9, "centre_eV": -5.45, "lower_mark_eV": -6.0, "upper_mark_eV": -4.3}, "As 4s": {"electrons_per_atom": 1.8, "centre_eV": -11.21, "lower_mark_eV": -11.5, "upper_mark_eV": -7.9}, "As 4p": {"electrons_per_atom": 4.7, "centre_eV": -2.76, "lower_mark_eV": -5.8, "upper_mark_eV": -1.4}}, "shares_within_0.3_eV_of_the_valence_band_top_percent": {"As 4p": 72, "Ag 4d": 15, "Sr 4d": 7, "the rest": 5}, "shares_within_0.3_eV_of_the_conduction_band_bottom_percent": {"As 4s": 36, "As 4p": 9, "Sr 4d": 5, "Ag 4d": 2, "the rest": 48}, "shares_of_the_highest_filled_state_percent": {"As 4p": 79, "Ag 4d": 16, "the rest": 5}, "shares_of_the_lowest_empty_state_percent": {"As 4s": 43, "Ag 4d": 2, "Sr 4d": 2, "the rest": 53}}, "structure": {"cell": {"a": 4.537, "c": 8.382}, "sites": [["Sr", "2a", 0, 0, 0], ["Ag", "2c", "1/3", "2/3", 0.25], ["As", "2d", "1/3", "2/3", 0.75]], "relaxed_in": "r²SCAN", "starting_structure": "a calculated one from the Open Quantum Materials Database"}, "ground_state": {"method": "r²SCAN", "program": "our DFT code", "energy_above_hull_meV_per_atom": 0, "magnetic_order": "none"}, "notes_on_the_results": {"notes": ["At the conduction-band bottom the band is so light that few k-points lie near it, so the shares within 0.3 eV of it may be off by 10 points.", "The rest of the states lies in shells that aren't named, such as most elements' outer s, or in no orbital, as between the atoms. At the conduction-band bottom it is so large that the named shells are a poor description. Most metals' empty p shells aren't projected on, so their neighbours' counts and shares take in part of that weight.", "The remaining notes are on the crystal's structure and ground state.", "The crystal's relaxation began in space group P6_3mc with 6 atoms in the primitive cell, and ended within 0.03 Å of the higher symmetry of space group P6_3/mmc.", "Learned potentials relaxed some other structures of this formula and put them higher, and DFT didn't calculate them, so one may still be lower.", "In r²SCAN, a gap as narrow as this crystal's is often half the real one, or less."]}, "run_times": {"this_property": ["Our DFT code, r²SCAN single point with density of states, 2 runs (6 atoms, 256 k-points, 1,372-point k-mesh for the density of states): 17 to 19 s each on 4 vCPUs (AMD EPYC).", "Of these, the runs added for the analysis of the shells (methods run: r²SCAN) used 68 vCPU-seconds.", "Of these, the runs added for the analysis of the band edges (methods run: r²SCAN) used 76 vCPU-seconds.", "A calculation may also rest on runs that weren't added for it."]}}